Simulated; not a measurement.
{"formula": "TlVO3", "space_group": "Pbcm", "property": "Seebeck coefficient against doping and temperature", "of": {"carriers": "electrons"}, "method": {"name": "Boltzmann equation at a constant relaxation time, on HSE06's bands with spin–orbit coupling, as our own script fitted them to its levels and r²SCAN's", "program": "The DFT code and BoltzTraP2 26.3.1", "known_error": "In our only tests with gaps over 1 eV in r²SCAN, on three oxides and TiCoSb, whose gaps reach 2.2 eV, it fell short of all 14 measured coefficients, typically by a third."}, "notes": ["BoltzTraP2 interpolated the bands from 238 k-points that symmetry leaves distinct, and misses further points near the edges by about 2 meV.", "Each mass is that of one parabolic band with as many electrons and the same conductivity or Seebeck coefficient.", "The values without an axis are for grains of all orientations side by side.", "While one sign of carrier conducts, the coefficient depends on how the relaxation time changes with energy, and not on its length. The second set of values has scattering in proportion to the density of states, which in doped crystals missed measurements by more, nearly always falling short, and sometimes had the wrong sign.", "Doping only moves the Fermi level in the static crystal's bands, which is crude at 10²¹ per cm³. Phonon drag and polarons are left out, and whether the crystal can be so doped or so heated isn't calculated.", "The remaining notes are on the crystal's structure and ground state.", "In our tests on thirteen oxides of pentavalent V, the gap in r²SCAN was from 13% narrower than the measured one to 30% wider, and more often wider."], "caution": "Some of these results are doubtful; see the notes after them.", "values": {"net_doping_per_cm3": [1e+18, 1e+19, 1e+20, 1e+21], "seebeck_coefficient_microvolt_per_K": {"300 K": [-706, -508, -313, -143], "600 K": [-793, -594, -397, -204], "900 K": [-826, -628, -430, -232]}, "seebeck_coefficient_with_scattering_by_density_of_states_microvolt_per_K": {"300 K": [-631, -433, -239, -85], "600 K": [-750, -552, -356, -178], "900 K": [-806, -608, -410, -220]}, "seebeck_coefficient_by_axis_microvolt_per_K": {"a": {"300 K": [-667, -469, -272, -100], "600 K": [-762, -564, -367, -181], "900 K": [-815, -617, -419, -227]}, "b": {"300 K": [-695, -497, -301, -122], "600 K": [-766, -568, -370, -174], "900 K": [-796, -598, -400, -201]}, "c": {"300 K": [-734, -536, -343, -178], "600 K": [-825, -627, -429, -233], "900 K": [-851, -653, -454, -254]}}, "conductivity_over_relaxation_time_1e18_per_ohm_m_s": {"300 K": [0.0062, 0.062, 0.61, 5.2], "600 K": [0.0047, 0.047, 0.47, 4.4], "900 K": [0.004, 0.04, 0.4, 3.8]}, "conductivity_over_relaxation_time_by_axis_1e18_per_ohm_m_s": {"a": {"300 K": [0.0019, 0.019, 0.18, 1.2], "600 K": [0.0011, 0.011, 0.11, 0.89], "900 K": [0.00083, 0.0083, 0.082, 0.75]}, "b": {"300 K": [0.01, 0.1, 1.0, 8.2], "600 K": [0.0066, 0.066, 0.65, 5.8], "900 K": [0.0049, 0.049, 0.49, 4.4]}, "c": {"300 K": [0.0065, 0.065, 0.65, 6.4], "600 K": [0.0065, 0.065, 0.65, 6.5], "900 K": [0.0063, 0.063, 0.63, 6.3]}}, "fermi_level_above_the_conduction_band_bottom_eV": {"300 K": [-0.15, -0.09, -0.03, 0.05], "600 K": [-0.36, -0.24, -0.12, 0.01], "900 K": [-0.59, -0.41, -0.23, -0.04]}, "conductivity_mass_in_electron_masses": {"300 K": [4.5, 4.5, 4.6, 5.4], "600 K": [5.9, 5.9, 6.0, 6.4], "900 K": [7.0, 7.0, 7.0, 7.3]}, "seebeck_mass_in_electron_masses": {"300 K": [5.2, 5.2, 5.2, 5.7], "600 K": [5.1, 5.1, 5.1, 5.0], "900 K": [4.4, 4.4, 4.4, 4.2]}, "highest_power_factor_over_relaxation_time_1e10_W_per_m_K2_s": {"300 K": 11, "600 K": 18, "900 K": 21}, "doping_at_that_power_factor_per_cm3": {"300 K": 1e+21, "600 K": 1e+21, "900 K": 1e+21}, "seebeck_coefficient_at_that_power_factor_microvolt_per_K": {"300 K": -146, "600 K": -204, "900 K": -232}, "gap_of_these_bands_eV": 3.98}, "structure": {"cell": {"a": 5.226, "b": 11.092, "c": 5.749}, "sites": [["Tl", "4d", 0.0662, 0.0968, 0.25], ["V", "4d", 0.4658, 0.8342, 0.25], ["O", "4c", 0.4255, 0.25, 0], ["O", "4d", 0.1507, 0.8445, 0.25], ["O", "4d", 0.4116, 0.4697, 0.25]], "relaxed_in": "r²SCAN", "starting_structure": "a calculated one from the Materials Project"}, "ground_state": {"method": "r²SCAN", "program": "dft", "energy_above_hull_meV_per_atom": 2, "magnetic_order": "none"}, "notes_on_the_results": {"notes": ["The bands are r²SCAN's, corrected by a fit to HSE06's own levels at 50 k-points. Near the edges the fit misses a point that is left out of it by about 20 meV, on average.", "The bands have a gap of 3.98 eV, against a gap of 3.08 eV in r²SCAN with spin–orbit coupling.", "Within 0.3 eV of their bottom, the conduction bands have minima at the zone-boundary point k = (0.5, 0, 0) (one valley), at the zone-boundary point k = (0, 0.5, 0) (one valley, 0.09 eV higher), at the zone-boundary point k = (0.5, 0, 0) (one valley, 0.27 eV higher) and at the zone-boundary point k = (0.5, 0, 0.5) (one valley, 0.29 eV higher). Here k is in the reciprocal axes of the conventional cell. Near the valence band's top the fit misses one of HSE06's own levels by 90 meV. Valleys with a barrier of under 15 meV between them count as one.", "The highest power factor is sought among the dopings of 10¹⁷ to 10²¹ per cm³ that give the coefficient the carriers' own sign, and leave the Fermi level within 0.5 eV of the gap. At 600 and 900 K it is still rising at one of those limits."]}, "run_times": {"this_property": ["r²SCAN+SOC single point with band energies, 9 runs (20 atoms, 24 k-points): from 13 s (bands at 4 k-points) to 48 s (bands at 73 k-points) on 16 vCPUs, summing to 4.2 min.", "Gaussian-process model of a hybrid's correction to the bands, 4 runs: 2 to 3 s each on 4 vCPUs (Intel Xeon), summing to 10 s.", "HSE06+SOC single point with band energies, 6 runs (20 atoms, 18 k-points, light settings): from 56 s to 1.8 min (both of those: bands at 6 k-points) on 32 vCPUs, summing to 7.0 min.", "BoltzTraP2, band interpolation and Boltzmann transport (20 atoms, 18 bands, 238 irreducible k-points): 10 s on 4 vCPUs (Intel Xeon).", "BoltzTraP2, band interpolation and search for valleys (20 atoms, 18 bands, 238 irreducible k-points): 6 s on 4 vCPUs (Intel Xeon).", "Together these used 4.9 vCPU-hours."]}}